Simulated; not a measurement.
{"formula": "Ti2Se", "space_group": "Pnma", "property": "Bader charges", "method": {"name": "r²SCAN, with Bader's analysis of the density", "program": "our DFT code", "known_error": "In our tests on over 100 crystals, our DFT code's and VASP's mean charges of an element differed by 0.01 e in the median, and by about 0.3 e at most, in perchlorates, where our DFT code's match a calculation with all the electrons."}, "notes": ["Sites are numbered by element in the order of the structure's list, and are given only where an element's atoms differ by 0.05 e or more.", "A Bader charge is not an oxidation state: in a salt it's usually smaller, and in an alloy it also counts how the atoms share the space.", "Our own script averages the atoms' charges, and gives any maximum of the density on a bond between two like atoms of a non-metal or metalloid to those atoms.", "Electrons between the atoms, as in an electride, count as an atom's unless the density has a maximum there.", "The remaining notes are on the crystal's structure and ground state.", "A real form can lie above another if it is made at high pressure or temperature. DFT can also misrank two forms, as r²SCAN puts rutile above anatase, and hcp Co above bcc."], "values": {"mean_charges_e": {"Ti": 0.81, "Se": -1.62}, "charges_of_unlike_sites_e": {"Ti1": 0.54, "Ti2": 0.49, "Ti3": 1.01, "Ti4": 0.91, "Ti5": 0.84, "Ti6": 1.05, "Se1": -1.51, "Se2": -1.54, "Se3": -1.8}, "mean_basin_volumes_Å3": {"Ti": 13.2, "Se": 22.4}}, "structure": {"cell": {"a": 17.785, "b": 3.46, "c": 9.491}, "sites": [["Ti", "4c", 0.0132, 0.25, 0.1106], ["Ti", "4c", 0.1068, 0.25, 0.8477], ["Ti", "4c", 0.1595, 0.25, 0.5389], ["Ti", "4c", 0.2724, 0.25, 0.2522], ["Ti", "4c", 0.3547, 0.25, 0.5802], ["Ti", "4c", 0.4688, 0.25, 0.888], ["Se", "4c", 0.1278, 0.25, 0.2796], ["Se", "4c", 0.2383, 0.25, 0.9672], ["Se", "4c", 0.4251, 0.25, 0.1593]], "relaxed_in": "r²SCAN", "starting_structure": "a calculated one from the Materials Project"}, "ground_state": {"method": "r²SCAN", "program": "our DFT code", "energy_above_hull_meV_per_atom": 6, "magnetic_order": "none"}, "notes_on_the_results": {"notes": ["The remaining notes are on the crystal's structure and ground state.", "The crystal lies 6 meV per atom above another structure of this formula, a measured one (COD 8103791) in space group Pnnm."]}, "run_times": {"this_property": ["Our DFT code, r²SCAN single point with Bader charges (36 atoms, 160 k-points): 89 s on 16 vCPUs (AMD EPYC)."]}}